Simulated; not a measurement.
{"formula": "BaIrAl6", "space_group": "P4/mmm", "property": "Bader charges", "method": {"name": "r²SCAN, with Bader's analysis of the density", "program": "our DFT code", "known_error": "In our tests on over 100 crystals, our DFT code's and VASP's mean charges of an element differed by 0.01 e in the median, and by about 0.3 e at most, in perchlorates, where our DFT code's match a calculation with all the electrons."}, "notes": ["Sites are numbered by element in the order of the structure's list, and are given only where an element's atoms differ by 0.05 e or more.", "A Bader charge is not an oxidation state: in a salt it's usually smaller, and in an alloy it also counts how the atoms share the space.", "Our own script averages the atoms' charges, and gives any maximum of the density on a bond between two like atoms of a non-metal or metalloid to those atoms.", "Electrons between the atoms, as in an electride, count as an atom's unless the density has a maximum there.", "The values leave out spin–orbit coupling."], "structure": {"cell": {"a": 4.366, "c": 8.619}, "sites": [["Ba", "1a", 0, 0, 0], ["Ir", "1b", 0, 0, 0.5], ["Al", "2h", 0.5, 0.5, 0.1545], ["Al", "4i", 0, 0.5, 0.3438]], "relaxed_in": "r²SCAN", "starting_structure": "a calculated one from the Alexandria database"}, "values": {"mean_charges_e": {"Ba": 1.07, "Ir": -4.4, "Al": 0.56}, "charges_of_unlike_sites_e": {"Al1": -0.84, "Al2": 1.25}, "mean_basin_volumes_Å3": {"Ba": 25.8, "Ir": 40.4, "Al": 16.3}}, "ground_state": {"method": "r²SCAN", "program": "our DFT code", "energy_above_hull_meV_per_atom": 78, "magnetic_order": "none"}, "run_times": {"this_property": ["Our DFT code, r²SCAN single point with Bader charges (8 atoms, 512 k-points): 13 s on 4 vCPUs (AMD EPYC)."]}}